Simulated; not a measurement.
{"formula": "Ni7Al", "space_group": "Fm-3m", "property": "electric field gradients and quadrupole couplings", "method": {"name": "r²SCAN", "program": "our DFT code", "known_error": "In our tests on 74 crystals, none a known magnet or with a U, 83 quadrupole couplings lay typically 10% from the measured ones, but small ones can be far off, and in four salts with nearly degenerate d orbitals Fe's Mössbauer splittings were mostly 1.6 to 3 times too large."}, "notes": ["The gradients are for atoms at rest. Vzz is the tensor's principal value of largest size. A coupling is the size of eQVzz/h, for the isotope's tabulated quadrupole moment Q (Stone, IAEA, INDC(NDS)-0833, 2021). A site's number counts its element's sites in the structure's order.", "The gradients are those of the magnetic state, whose order, uneven filling of the orbitals or slight distortion can give a site a gradient or an asymmetry that the structure's symmetry forbids. Where it makes a site's atoms differ, the largest is given. An NQR line leaves out the hyperfine field of that order, which would split it.", "The remaining notes are on the crystal's structure and ground state.", "r²SCAN can give a metal moments that are too large, or that the real one lacks, and can choose the wrong order."], "caution": "Some of these results are doubtful; see the notes after them.", "values": {"sites": {"Ni1": {"Vzz_1e21_V_per_m2": 0.0}, "Ni2": {"Vzz_1e21_V_per_m2": -0.61, "asymmetry": 0.57, "Vzz_axis": "along ⟨100⟩", "isotope": "61Ni", "quadrupole_coupling_size_MHz": 2.41, "highest_NQR_line_MHz": 1.27}, "Al": {"Vzz_1e21_V_per_m2": 0.0}}}, "structure": {"cell": {"a": 7.008}, "sites": [["Ni", "4a", 0, 0, 0], ["Ni", "24d", 0, 0.25, 0.25], ["Al", "4b", 0.5, 0.5, 0.5]], "relaxed_in": "r²SCAN", "starting_structure": "a calculated one from the Alexandria database"}, "ground_state": {"method": "r²SCAN", "program": "our DFT code", "energy_above_hull_meV_per_atom": 23, "magnetic_order": "ferromagnetic"}, "notes_on_the_results": {"notes": ["At Ni2, a coarser mesh of k-points changes the gradient by 10%.", "By Löwdin's projections, Ni2's d orbitals hold 8.84 electrons, and dxy + dx²−y² − (dxz + dyz)/2 − dz² is +0.03, with z along the axis of Vzz. These counts move charge from anions to cations, so they compare only between sites with like neighbours, and to about 0.03 electron. A positive imbalance makes Vzz more positive, but uneven p orbitals, which aren't counted, often outweigh it.", "The gradient at Ni2 is less sure than the known error says. In our repeats of gradients over 0.3 × 10²¹ V/m² that passed our other checks, our DFT code's and VASP's sizes differed by over a quarter at 17 of 48 sites of Ni and 12 of 44 of Ir, against 4% of all others.", "The remaining notes are on the crystal's structure and ground state.", "Another structure of this formula, one from Alexandria in space group I4/mmm, lies 6 meV per atom below the crystal."]}, "run_times": {"this_property": ["Our DFT code, r²SCAN single point with electric field gradients (8 atoms, 17×17×17 k-mesh, spin-polarised): 58 s on 16 vCPUs (AMD EPYC).", "Our DFT code, r²SCAN single point with electric field gradients (8 atoms, 13×13×13 k-mesh, spin-polarised): 36 s on 4 vCPUs (AMD EPYC).", "Our DFT code, r²SCAN single point (8 atoms, 1,024 k-points, spin-polarised): 29 s on 4 vCPUs (AMD EPYC).", "Together these used 20 vCPU-minutes."]}}